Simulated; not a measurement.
{"property": "capture of carriers at a defect's level", "host": "4H-SiC", "formula": "SiC", "space_group": "P6_3mc", "defect": "Si on a site of C next to a vacancy of C", "symbol": "Si_C–v_C", "level": "(+1/0)", "lies_on": "the hexagonal site of C and the quasi-cubic site of C", "series": ["Capture at the levels of Si_C–v_C in 4H-SiC", "Capture at the (+1/0) level of Si_C in 4H-SiC, alone and with a neighbouring defect", "Capture at the (+1/0) level of v_C in 4H-SiC, alone and with a neighbouring defect"], "method": "Every value is calculated by DFT, and not measured, in our plane-wave PAW DFT code. Each is under its method's name: the screened hybrid HSE06; DD-r²SCAN, which is r²SCAN with a share of 1/ε∞ = 0.151 of unscreened exact exchange; the middle-range hybrid HISS; or plain r²SCAN, whose gap is too narrow. The cell has 160 sites, on r²SCAN's lattice, with a shifted 2×2×2 k-mesh and smooth cutoffs centred on 390 eV (HSE06, DD-r²SCAN, HISS and r²SCAN). Each charge's start came from a search of many sites, shapes and spins in r²SCAN and HSE06, on an earlier build. HSE06 relaxed those starts. To find two states that a downhill path joins, one charge's structure is then given the other charge and relaxed. Each method relaxed both states at those spins, and followed each along the line through the minima, with closed shells kept unpolarised. Lower electronic states were searched for at both minima's structures, and not at the other points. The points take a looser SCF tolerance than the default, which moved a test's energy by under 0.2 meV. Where the carrier leaves its orbital on the defect, the difference of the two curves is extended as a straight line. Levels have Kumagai and Oba's correction (Phys. Rev. B 89, 195205), and count from that method's own band edges. The ions beyond the cell are added, as a second vibration that a point charge displaces, to the relaxation energies, Huang–Rhys factors, light, barriers and cross-sections. Cross-sections follow Alkauskas, Yan and Van de Walle (Phys. Rev. B 90, 075202), on each method's anharmonic curves. All take HSE06's electron–phonon coupling with the bands within 26 meV of the edge, uncorrected for the cell's charge, and a point charge's Sommerfeld factor at HSE06's harmonic mean mass. That analysis is by our own code. There is no spin–orbit coupling, dispersion term, vibrational entropy or narrowing of the gap by vibrations.", "lab_check": {"result": "This kind missed most of the marks that were set before it was compared with measurements. Only its levels passed. The figures are HSE06's, mostly for Si, Ge and GaN, and no gate oxide or silicon nitride was checked.", "levels": "Passed in HSE06 and DD-r²SCAN, and missed in the other two. 55 of 57 were found, and missed by 0.13 eV on average (10% of the gap), and by up to 0.67. DD-r²SCAN's missed by 0.13, HISS's by 0.18 and r²SCAN's by 0.28. Differences within a host missed by 0.14 eV, which is 90% of their mean size, though those over 0.2 eV had the right sign in 93% of pairs. The only three in oxides (Ga₂O₃ and ZnO) were all about 0.4 eV too shallow (34 to 71% of their depth). HSE06's gaps of GaN and AlN are 8% too narrow, and the other hybrids' 5 to 16% too wide. Oxides' gaps may be further off.", "relaxation_energies": "Missed. 20 were too large by 0.17 eV on average (53% of the measured mean), as an offset and not a factor, and the other hybrids' were larger still. In GaN about 0.07 eV of that comes from how the measured ones are defined. Changes within a host were good to 28%, and those over 0.1 eV had the right sign in 96% of pairs. Ten phonon energies were 37% too low, largely as they leave out the ions beyond the cell.", "light": "Missed. All 16 energies were too low, by 0.45 eV on average (17%; DD-r²SCAN's missed by 12% and HISS's by 11%) and by up to 1.3 in ZnO, though changes over 0.2 eV within a host all had the right sign. Ten widths in GaN were within 11% on average, but their order was unreliable.", "cross_sections": "Missed badly. 30 of 44 got a value. The 16 that release under three times their relaxation energy were off by a median factor of 10, and by up to 10⁵. The other 14 were off by a median factor of about 6,000, and by up to 10¹⁰ or more, nearly all too low, as were all 7 at attractive centres.", "barriers": "Missed. The cross-sections' own had a value for only 11, which missed by 0.02 eV on average, or as much as their size. Of the 16 classical barriers on the curves, 8 were under 0.1 eV, and the rest were 0.12 to 2.3 eV. So a high barrier or a small cross-section here doesn't show that the real capture is slow."}, "known_error": "A random sample, of 69 levels of 25 defects, was repeated in HSE06 in a cell about twice as large, at one k-point. In gaps over 2 eV the levels moved by 0.3% of the gap on average, the relaxation energies by 1.5% of their mean and the barriers by 5% of theirs. In narrower gaps those were 1.3%, 7% and 27%, the last mostly in a few cases. Cross-sections typically moved under twofold, but at worst by over 10⁵ (in Ge). By the later, fuller set of those repeats, about one in nine distances between the minima, and one in seven Huang–Rhys factors, moved by 10% or more. Searching 26 crossings in all coordinates changed their barriers by about 20% of their mean, and lowered 5 by over 0.1 eV. In a small cell, VASP's HSE06 repeated 172 sums of the two relaxation energies to 0.3% of their mean in the wider gaps, and to 0.5% in the narrower. In one more it ended in another electronic state, and was 55% higher. A barrier that rests on an extended curve is rough. Searching 61 defects again, with three times the random moves, found a lower state at 7 of their 183 stable charges (4%).", "definitions": "Q is the mass-weighted distance along the straight line from the higher charge's minimum (x = 0) to the lower's (x = 1). A charge's relaxation energy is its energy at the other's structure above its own minimum. Its phonon energy is from the cell's curvature along Q about that minimum, and its Huang–Rhys factor counts the phonons in its relaxation. A barrier on the curves is the least classical energy at which the two states meet, with the carrier at its band's edge. Tunnelling or a crossing off the line can make a real activation energy far lower, and a repulsive centre's field adds to it. Marcus's is (released − λ)²/4λ, for the mean relaxation energy λ, where the two are within twofold. A capture is inverted if it releases more than the final charge's relaxation energy. Light's energies are vertical ones, between the level and that band's edge. They're given where they lie in the gap and both charges keep the carrier on the defect, and don't show that it glows. A width is at half height, for a Gaussian. It takes one vibration along the line for all those in the cell, and so is narrower than they would give wherever soft and stiff ones both take part. A cross-section is for direct capture by many phonons alone, into one final structure, and is the coefficient over √(3kT/m), with the density-of-states mass. It leaves out capture through excited or hydrogen-like states, other vibrations, Auger capture and light, so a real one can be far larger. The carrier is taken to be in its band, though many oxides trap holes by themselves. A host's atom between the sites, with an empty site beside it, has sometimes just swung aside by about 1 Å, with its bonds whole. A small v is a vacancy.", "notes_with_values_in_HSE06_unless_they_name_another_method": ["Some of these results are doubtful; see the notes after them."], "band_gap_eV": {"HSE06": 3.14, "DD-r²SCAN": 3.5, "HISS": 3.68, "r²SCAN": 2.61}, "level_above_valence_band_eV": {"HSE06": 1.26, "DD-r²SCAN": 1.48, "HISS": 1.58, "r²SCAN": 0.98}, "distance_between_the_minima_u½Å": {"HSE06": 1.85, "DD-r²SCAN": 1.86, "HISS": 1.96, "r²SCAN": 1.76}, "longest_move_of_an_atom_Å": {"HSE06": 0.2, "DD-r²SCAN": 0.21, "HISS": 0.22, "r²SCAN": 0.19}, "part_of_each_relaxation_energy_from_ions_beyond_the_cell_eV": 0.09, "states": [{"charge": 1, "net_spin_μB": 1, "structure_in_HSE06": "One Si lies on a 4-fold site of C, with 4 Si at 2.16 to 2.23 Å. A 4-fold site of C is empty, 2.87 Å from the Si. Of the host's other atoms, these have drawn together: Si–Si from 3.08 to 2.56 Å.", "relaxation_energy_eV": {"HSE06": 0.55, "DD-r²SCAN": 0.59, "HISS": 0.67, "r²SCAN": 0.5}, "phonon_energy_meV": {"HSE06": 34, "DD-r²SCAN": 36, "HISS": 36, "r²SCAN": 34}, "Huang_Rhys_factor": {"HSE06": 14.0, "DD-r²SCAN": 15.0, "HISS": 17.0, "r²SCAN": 13.0}}, {"charge": 0, "net_spin_μB": 0, "structure_in_HSE06": "One Si lies on a 4-fold site of C, with 4 Si at 2.16 to 2.24 Å. A 4-fold site of C is empty, 2.82 Å from the Si. Of the host's other atoms, these have drawn together: Si–Si from 3.08 to 2.47 Å.", "relaxation_energy_eV": {"HSE06": 0.58, "DD-r²SCAN": 0.59, "HISS": 0.66, "r²SCAN": 0.53}, "phonon_energy_meV": {"HSE06": 38, "DD-r²SCAN": 38, "HISS": 39, "r²SCAN": 37}, "Huang_Rhys_factor": {"HSE06": 14.0, "DD-r²SCAN": 14.0, "HISS": 16.0, "r²SCAN": 13.0}}], "electron_capture": {"reaction": "Si_C–v_C(+1) + e⁻ → Si_C–v_C(0)", "centre": "attractive", "energy_released_eV": {"HSE06": 1.88, "DD-r²SCAN": 2.03, "HISS": 2.1, "r²SCAN": 1.63}, "Marcus's_barrier_eV": {"HSE06": 0.76, "DD-r²SCAN": 0.87, "HISS": 0.77, "r²SCAN": 0.61}, "emitted_light_eV": {"HSE06": 1.3, "DD-r²SCAN": 1.43, "HISS": 1.44, "r²SCAN": 1.1}, "its_width_at_0_K_eV": {"HSE06": 0.38, "DD-r²SCAN": 0.38, "HISS": 0.39, "r²SCAN": 0.37}, "absorbed_light_that_frees_the_carrier_eV": {"HSE06": 2.43, "DD-r²SCAN": 2.62, "HISS": 2.77, "r²SCAN": 2.13}, "doubts_on_the_cross_section": "In HSE06 the capture releases over three times its relaxation energy, where one vibration gives far too little, and other routes usually take over. An attractive centre often captures much faster through its hydrogen-like states.", "direct_multiphonon_cross_section_at_300_K_cm²": {"HSE06": 4.3e-20, "DD-r²SCAN": 3.5e-21, "HISS": 5.2e-21, "r²SCAN": 1.2e-18}, "its_range_among_the_hybrids_in_decades": 1.1, "in_HSE06": {"coupling_eV_per_u½Å": 0.054, "coupling_taken_at": "Si_C–v_C(0)", "Sommerfeld_factor_at_300_K": 9.5, "coefficient_at_300_K_cm³_per_s": 8.4e-13, "cross_section_cm²": {"150 K": 2.1e-20, "450 K": 1.3e-19}, "its_activation_energy_near_300_K_eV": 0.05}}, "hole_capture": {"reaction": "Si_C–v_C(0) + h⁺ → Si_C–v_C(+1)", "centre": "neutral", "energy_released_eV": {"HSE06": 1.26, "DD-r²SCAN": 1.48, "HISS": 1.58, "r²SCAN": 0.98}, "barrier_rests_on_an_extended_curve_in": "HSE06, DD-r²SCAN and HISS", "Marcus's_barrier_eV": {"HSE06": 0.21, "DD-r²SCAN": 0.33, "HISS": 0.31, "r²SCAN": 0.1}, "emitted_light_eV": {"HSE06": 0.71, "DD-r²SCAN": 0.89, "HISS": 0.91, "r²SCAN": 0.48}, "its_width_at_0_K_eV": {"HSE06": 0.37, "DD-r²SCAN": 0.38, "HISS": 0.4, "r²SCAN": 0.35}, "absorbed_light_that_frees_the_carrier_eV": {"HSE06": 1.84, "DD-r²SCAN": 2.07, "HISS": 2.24, "r²SCAN": 1.51}, "direct_multiphonon_cross_section_at_300_K_cm²": {"HSE06": 7.6e-17, "DD-r²SCAN": 6e-18, "HISS": 1.8e-17, "r²SCAN": 1.1e-15}, "its_range_among_the_hybrids_in_decades": 1.1, "in_HSE06": {"coupling_eV_per_u½Å": 0.046, "coupling_taken_at": "Si_C–v_C(+1)", "Sommerfeld_factor_at_300_K": 1.0, "coefficient_at_300_K_cm³_per_s": 6.9e-10, "cross_section_cm²": {"150 K": 6e-17, "450 K": 1.2e-16}, "its_activation_energy_near_300_K_eV": 0.02}}, "agreement_between_methods": {"the_level_lies": {"in the gap's lower half": "HSE06, DD-r²SCAN, HISS and r²SCAN"}, "the_lower_barrier_on_the_curves_is": {"the hole's": "HSE06, DD-r²SCAN, HISS and r²SCAN"}, "the_electron's_capture_is": {"inverted": "HSE06, DD-r²SCAN, HISS and r²SCAN"}, "the_hole's_capture_is": {"inverted": "HSE06, DD-r²SCAN, HISS and r²SCAN"}, "range_of_λ_among_the_hybrids_as_percent_of_its_mean": 17}, "atoms_in_HSE06": {"orbital_that_takes_the_carrier": "By Löwdin's projections at x = 0.5 and one k-point, which can make like atoms differ, it has 18% on Si5 (mostly p), 17% on Si4 (mostly p), 10% on Si2 (mostly p) and 5% on Si3 (mostly p), and 7% on the half of the atoms that is furthest from the defect.", "bonds_and_near_distances_that_change_most_Å_from_+1_to_0": ["Si5–Si4 3.183 → 2.778", "C2–Si4 1.877 → 1.970", "Si3–Si4 3.263 → 3.173", "Si5–C3 1.877 → 1.966", "Si3–Si2 2.559 → 2.474", "Si3–Si5 3.276 → 3.191", "Si3–C1 1.935 → 1.981", "Si5–C5 1.846 → 1.876", "Si4–C6 1.844 → 1.871"], "shortest_distances_between_a_vacancy's_neighbours_Å": ["Si–Si 2.56 → 2.47 (3.08 in the perfect crystal)", "Si–Si 3.18 → 2.78 (3.08 in the perfect crystal)", "Si–Si 3.17 → 3.13 (3.08 in the perfect crystal)", "Si–Si 3.18 → 3.14 (3.08 in the perfect crystal)", "Si–Si 3.26 → 3.17 (3.08 in the perfect crystal)", "Si–Si 3.28 → 3.19 (3.08 in the perfect crystal)"], "columns": "atom | place at x = 0, in Å from the defect's middle | move to x = 1, in Å | moments at x = 0 and 1, in μB", "nearest_atoms": ["Si1 | 0.00 -0.81 -1.18 | 0.00 0.04 0.03 | 0.02 0.00", "Si2 | 0.01 1.26 -0.45 | 0.00 0.07 -0.02 | 0.12 0.00", "Si3 | 0.01 2.66 1.69 | 0.00 0.00 -0.07 | 0.06 0.00", "Si4 | 1.59 -0.18 1.89 | -0.20 0.00 0.00 | 0.16 0.00", "Si5 | -1.59 -0.19 1.88 | 0.20 -0.01 0.00 | 0.17 0.00", "Si6 | 1.74 -1.95 -0.62 | -0.02 0.01 0.02 | 0.00 0.00", "Si7 | -1.74 -1.97 -0.62 | 0.01 0.00 0.02 | 0.00 0.00", "Si8 | 0.00 -0.92 -3.40 | 0.00 0.01 0.02 | 0.00 0.00", "C1 | 0.00 2.55 3.62 | 0.00 -0.01 -0.03 | 0.00 0.00", "C2 | 3.02 0.81 1.18 | -0.08 -0.01 0.01 | 0.01 0.00", "C3 | -3.01 0.81 1.18 | 0.08 -0.02 0.01 | 0.01 0.00", "C4 | -1.57 1.79 -1.33 | -0.01 0.02 -0.03 | 0.04 0.00", "C5 | -1.58 -1.93 1.25 | 0.00 -0.03 0.01 | 0.03 0.00", "C6 | 1.58 -1.92 1.25 | -0.01 -0.03 0.01 | 0.03 0.00"]}, "curves_in_HSE06": {"columns": "x | Q in u½Å | the cell's energy in eV above its own minimum, of Si_C–v_C(+1) | of Si_C–v_C(0). Brackets mark a point that the curve leaves out, as one charge's electrons are changing their state there or before it, and a dash one that wasn't obtained.", "points": ["-2.33 | -4.31 | 2.586 | (4.221)", "-1.70 | -3.14 | 1.394 | 2.911", "-1.11 | -2.05 | 0.600 | 1.897", "-0.54 | -1.00 | 0.142 | 1.082", "0.00 | 0.00 | 0.000 | 0.489", "0.25 | 0.46 | 0.030 | 0.285", "0.50 | 0.92 | 0.119 | 0.132", "0.75 | 1.39 | 0.265 | 0.034", "1.00 | 1.85 | 0.465 | 0.000", "1.95 | 3.59 | (1.704) | 0.643", "2.34 | 4.32 | (2.609) | 1.453", "2.70 | 4.99 | – | 2.668"]}, "host_crystal": {"primitive_cell_Å": ["3.0779 0.0000 0.0000", "-1.5390 2.6655 0.0000", "0.0000 0.0000 10.0772"], "supercell_matrix": [[0, 4, 0], [2, -1, -1], [-5, -2, 0]], "nearest_image_Å": 12.3, "means_over_directions_in_r²SCAN": {"optical_permittivity": 6.64, "static_permittivity": 10.0, "mean_longitudinal_optical_phonon_meV": 121}, "masses_of_one_band_and_valley_in_HSE06": {"electron": {"density_of_states": 0.35, "harmonic_mean": 0.34}, "hole": {"density_of_states": 1.6, "harmonic_mean": 0.68}}}, "notes_on_the_results": {"notes_with_values_in_HSE06_unless_they_name_another_method": ["This Si_C–v_C(+1) lies 0.06 eV above the lowest that was found at that charge, which lies on the quasi-cubic site of C and the quasi-cubic site of C. The level between the two charges' lowest states, which needs a change of site, is at 1.32 eV from the valence band's edge."]}, "run_times": ["HSE06 relaxation and search for lower electronic states in our DFT code, 3 runs (159 atoms): 20 to 24 s each on one H100.", "HSE06 in our DFT code: both charges' relaxations, the points of both curves, and the searches for lower electronic states (159 atoms): 158 s on one H100.", "HSE06 relaxation of the perfect supercell, and band edges in the primitive cell, in our DFT code (160 atoms): 12 s on one H200.", "HSE06 electron–phonon couplings with the band edges in our DFT code (159 atoms): 102 s on one H100.", "DD-r²SCAN in our DFT code: both charges' relaxations, the points of both curves, and the searches for lower electronic states (159 atoms): 237 s on one H100.", "DD-r²SCAN relaxation of the perfect supercell, and band edges in the primitive cell, in our DFT code (160 atoms): 15 s on one H100.", "HISS in our DFT code: both charges' relaxations, the points of both curves, and the searches for lower electronic states (159 atoms): 225 s on one H100.", "HISS relaxation of the perfect supercell, and band edges in the primitive cell, in our DFT code (160 atoms): 33 s on one H200.", "r²SCAN in our DFT code: both charges' relaxations, the points of both curves, and the searches for lower electronic states (159 atoms): 1,106 s on 32 vCPUs (AMD EPYC 9755).", "r²SCAN relaxation of the perfect supercell, and band edges in the primitive cell, in our DFT code (160 atoms): 17 s on 32 vCPUs (AMD EPYC)."]}